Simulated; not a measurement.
{"formula": "CaAcReO6", "space_group": "P312", "property": "band gap", "method": {"name": "HSE06, without phonons or spin–orbit coupling, but for the values that name the coupling", "program": "dft", "known_error": "In our tests on 25 oxides of early transition metals to which it gave 2 to 4 eV, HSE06 missed the measured gap, mostly an edge of absorption, by 0.4 eV on average, and was usually too wide."}, "notes": ["The change that spin–orbit coupling makes to the gap is from HSE06 made self-consistent with it."], "structure": {"cell": {"a": 5.56, "c": 5.141}, "sites": [["Ca", "1a", 0, 0, 0], ["Ac", "1d", "1/3", "2/3", 0.5], ["Re", "1e", "2/3", "1/3", 0], ["O", "6l", 0.3878, 0.058, 0.7909]], "relaxed_in": "r²SCAN", "starting_structure": "a calculated one from the Alexandria database"}, "values": {"band_gap_eV": 3.4, "gap_type": "direct", "valence_top_at": "Γ", "conduction_bottom_at": "Γ", "least_direct_gap_eV": 3.4, "band_gap_with_spin_orbit_eV": 3.31, "least_direct_gap_with_spin_orbit_eV": 3.31}, "ground_state": {"method": "r²SCAN", "program": "dft", "energy_above_hull_meV_per_atom": 50, "band_gap_eV": 2.43, "band_gap_with_spin_orbit_eV": 2.36, "magnetic_order": "none"}, "run_times": {"this_property": ["HSE06 single point with band energies (9 atoms, 80 k-points, bands at 3 k-points): 21 s on 16 vCPUs (AMD EPYC).", "HSE06 single point (9 atoms, 36 k-points): 11 s on 16 vCPUs (Intel Xeon).", "HSE06+SOC single point (9 atoms, 36 k-points): 4.3 min on 16 vCPUs (Intel Xeon).", "Together these used 78 vCPU-minutes."]}}